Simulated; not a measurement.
{"fragment": "CH2C(CH)NCCHN", "formula": "C5H4N2", "face": "CoSi₂(110)", "about": "Part of a network of reactions for the thermal atomic layer deposition of CoSi2 on itself. The slab was cut from the crystal at rev-vdW-DF2's lattice (a = 5.349 Å), and is 7.6 Å thick, with its lowest 60% of atoms held and Co and Si outermost. In rev-vdW-DF2 its surface energy is 16% above that of the lowest face that was tried, (111), at chemical potentials midway between those of the film's equilibria with its two neighbouring solids. In rev-vdW-DF2's tests of this slab with Cl, CO and an adatom, a finer k-mesh than the energies' moved an energy of adsorption by up to 0.03 eV (1.8%), a wider cell (where the site was the same) by 0.02 eV (1.3%), and more held layers by 0.03 eV (1.8%), where the percentages are of those energies' mean size.", "method": "Plane-wave PAW DFT. rev-vdW-DF2 made the structures and vibrations, from starts that learned potentials proposed, and r²SCAN+rVV10, optB88-vdW and RPBE are single points on those structures. optB88-vdW is close kin to rev-vdW-DF2, so their agreement shows little, and RPBE has no dispersion, so it binds large fragments too weakly. A star marks what is adsorbed. Each fragment is alone in its cell on a clean face, where a film that grows is crowded and rough. Energies are electronic, with no zero-point energy unless they say so. The slab is Co30Si60, with its lowest 54 atoms held, in a cell of 1.21 nm² by 22.5 Å, with a dipole correction. Its k-mesh is 2×2 shifted for structures and 3×3 shifted for energies, which are extrapolated from a Gaussian smearing of 0.2 eV. Each energy had a search for lower electronic states. rev-vdW-DF2's also tested for a magnet, and the other methods have spin only where it found one. Free molecules and solids were relaxed in rev-vdW-DF2 too, in cells and meshes of their own, and each method has one cutoff for them and the slab. Atoms count as bonded within 1.22 times the sum of their covalent radii plus 0.1 Å, and hollows of different stacking aren't told apart. Wavenumbers are with the slab held still, so by the reduced mass the stretch of a bond to one of its atoms is too low, by up to about half where that atom is much the lighter.", "search": "The learned potential PET-MAD relaxed 112 starts, which were made by docking it at random sites. It then tried 96 changes to the lowest. Another learned potential relaxed 144 more starts. DFT relaxed 3 of the proposed structures.", "known_errors": ["Against 9 binding energies of H, O and small molecules on Ru, Rh and Ir, derived from measurements, the mean absolute error was 0.33 eV (29% of the mean size) in rev-vdW-DF2, 0.49 (43%) in r²SCAN+rVV10, 0.33 (29%) in optB88-vdW and 0.29 (25%) in RPBE. In rev-vdW-DF2, all of them were too strong. RPBE's error is mostly that of NH₃ and two alkanes, which it binds too weakly or not at all. In rev-vdW-DF2, 7 differences between them of over 0.2 eV (0.61 on average) were 25% off, and 100% had the right sign. So rev-vdW-DF2 missed our pass mark (0.2 eV and 25%, with differences under 50% off and 85% right in sign). Trends between faces are barely tested. No measured case had a halogen, a precursor or a large ligand, or was on Mo or a compound.", "A random 75 early fragments were searched again, about three times as hard and from another seed. In rev-vdW-DF2 that found a state over 0.1 eV lower (3% of a mean formation energy) in 6 of them, by at most 0.8 eV. The larger ones among them had had about 50 to 65 starts on PET-MAD, where later ones have 112."], "first_starts_that_became_something_else_on_PET-MAD": {"cyclo[C(CH2)CHNCHCN]*": 4, "CH2C(CH)NC* + HCN*": 3, "CH2C(CH)NCCH* + N*": 2, "cyclo[C(NC(CH)(CH2))CHN]*": 2, "others": 8}, "formation_energy_eV": {"reaction": "5 CH4(g) + 2 NH3(g) → CH2C(CH)NCCHN* + 11 H2(g)", "rev-vdW-DF2": 6.31, "r²SCAN+rVV10": 6.9, "optB88-vdW": 6.27, "RPBE": 8.83, "range": "2.56 eV, 36% of their mean size (0.63 eV without RPBE)", "signs": "agree"}, "in_rev-vdW-DF2": {"bonded": "C to 1 Co and 1 Si (×2); C to 1 Si; N to 1 Si; C to 1 Co; N to 1 Co and 1 Si", "bonds_to_the_slab_Å": {"C1–Si(s)": [1.86], "C1–Co(s)": [2.06], "C4–Si(s)": [1.99], "N7–Si(s)": [1.97], "C8–Si(s)": [1.89], "C8–Co(s)": [1.97], "C9–Co(s)": [2.03], "N11–Si(s)": [1.76], "N11–Co(s)": [2.06]}, "own_bonds_Å": {"C1–C3": 1.43, "C3–C4": 1.48, "C3–N7": 1.33, "N7–C8": 1.43, "C8–C9": 1.44, "C9–N11": 1.35}, "bader_charge_e": -3.5, "bader_charges_e": {"C1": -0.86, "C3": 0.51, "C4": -0.54, "N7": -1.34, "C8": -0.45, "C9": 0.41, "N11": -1.45}, "work_function_eV": {"clean": 5.09, "with_it": 4.57}, "d_band_centre_of_the_bonded_atoms_when_clean_eV": -1.17, "largest_move_of_a_slab_atom_Å": 0.29, "poses_and_their_eV_above_it_on_the_structures_mesh": [["C to 2 Si; C to 1 Co (×2); N to 1 Si; C to 1 Co and 1 Si; N to 1 Co and 1 Si", 0.0], ["C to 1 Co and 1 Si (×2); C to 1 Si; N to 1 Si; C to 1 Co; N to 1 Co and 1 Si", 0.0], ["C to 1 Co and 1 Si; C to 1 Si (×2); N to 1 Si; N to 1 Co and 1 Si", 0.22]], "structure_Å": "C1 0.00 0.00 1.45; H2 -0.74 -0.07 2.26; C3 1.30 -0.55 1.69; C4 1.48 -2.00 1.97; H5 0.63 -2.40 2.53; H6 2.44 -2.27 2.43; N7 2.36 0.21 1.39; C8 3.65 -0.39 1.26; C9 4.76 0.24 1.92; H10 4.60 0.90 2.78; N11 6.00 0.16 1.37; Co(s) -0.75 -1.20 -0.04; Si(s) -0.21 1.21 0.06; Si(s) 1.21 -2.68 0.12; Si(s) 2.48 1.70 0.11; Co(s) 4.60 0.73 -0.04; Si(s) 3.93 -1.70 -0.07; Si(s) 6.40 -0.95 0.07"}, "run_times": ["a search for a fragment's poses with the learned potential PET-MAD (101 atoms): 854 s on 16 vCPUs (Intel Xeon).", "relaxations with a learned potential, and not DFT (101 atoms): 30 s on one shared H100.", "rev-vdW-DF2 relaxation of a slab, 4 runs (90 to 101 atoms): 25 to 236 s each on 16 vCPUs (AMD EPYC, Intel Xeon).", "rev-vdW-DF2 single point on a slab, with a search for lower electronic states, 4 runs (90 to 101 atoms): 28 to 603 s each on 16 vCPUs (AMD EPYC, Intel Xeon).", "r²SCAN+rVV10 single point on a slab, with a search for lower electronic states, 2 runs (90 to 101 atoms): 183 to 234 s each on 16 vCPUs (Intel Xeon).", "optB88-vdW single point on a slab, with a search for lower electronic states, 2 runs (90 to 101 atoms): 46 to 47 s each on 16 vCPUs (AMD EPYC, Intel Xeon).", "RPBE single point on a slab, with a search for lower electronic states, 2 runs (90 to 101 atoms): 50 to 77 s each on 16 vCPUs (Intel Xeon).", "rev-vdW-DF2 force constants of an adsorbate by finite differences in the DFT code, 2 runs (101 atoms): 463 to 1,004 s each on 16 vCPUs (AMD EPYC, Intel Xeon)."]}